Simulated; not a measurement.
{"formula": "Nb3SeI3Cl4", "space_group": "P3m1", "property": "band gap", "method": {"name": "HSE06, without phonons or spin–orbit coupling, but for the values that name the coupling", "program": "dft", "known_error": "We have no test on such crystals, and in our tests on other compounds of early transition metals HSE06 was usually wider than the measured gap, mostly an edge of absorption, by 0.4 to 1.0 eV."}, "notes": ["HSE06's band edges were sought on its k-mesh, at points where the ground state's bands lie at or near their edges, and where its own levels pointed to a narrower gap. So a place that symmetry doesn't fix is usually taken from those bands, and is only rough.", "The change that spin–orbit coupling makes to the gap is from HSE06 made self-consistent with it.", "Coordinates of k are in the reciprocal axes of the conventional cell."], "structure": {"cell": {"a": 7.269, "c": 6.403}, "sites": [["Nb", "3d", 0.1326, 0.8674, 0], ["Se", "1a", 0, 0, 0.2926], ["I", "3d", 0.5027, 0.4973, 0.2525], ["Cl", "1b", "1/3", "2/3", 0.8102], ["Cl", "3d", 0.8378, 0.1622, 0.7586]], "relaxed_in": "r²SCAN+rVV10", "starting_structure": "a calculated one, made by putting other elements into a structure from the Materials Project or the Crystallography Open Database and relaxing it with the learned potential PET-OMat"}, "values": {"band_gap_eV": 1.6, "gap_type": "indirect", "valence_top_at": "Γ", "conduction_bottom_at": "M", "least_direct_gap_eV": 1.65, "least_direct_gap_at": "near k = (0.13, 0.14, 0.03)", "band_gap_with_spin_orbit_eV": 1.44, "least_direct_gap_with_spin_orbit_eV": 1.49}, "ground_state": {"method": "r²SCAN+rVV10", "program": "dft", "energy_above_hull_meV_per_atom": 37, "band_gap_eV": 0.99, "band_gap_with_spin_orbit_eV": 0.92, "magnetic_order": "none"}, "run_times": {"this_property": ["HSE06 single point with band energies, 2 runs (11 atoms): 35 s (18 k-points, bands at 2 k-points) and 88 s (80 k-points, bands at 6 k-points) on 16 vCPUs (Intel Xeon).", "HSE06+SOC single point with band energies (11 atoms, 18 k-points, bands at 2 k-points): 7.6 min on 16 vCPUs (Intel Xeon).", "Together these used 2.6 vCPU-hours."]}}